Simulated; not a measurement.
{"property": "how strain changes a point defect's energies", "host": "L1₂ Al3Sc", "formula": "Al3Sc", "defect": "Li on a site of Sc", "symbol": "Li_Sc", "method": "Plane-wave PAW DFT, in a supercell of 108 sites with 6×6×6 k-points, Methfessel–Paxton smearing of 0.2 eV and the defect's own symmetry, at 0 K and without vibrations, dispersion or spin–orbit coupling. It started on that site and was rattled and relaxed, and no other site was searched. PBEsol relaxed the atoms to 0.005 eV/Å without strain, and to 0.01 at each strain of the series. r²SCAN and RPBE each moved the atoms again, without strain. Each method has its own lattice and elastic constants, and its cutoff's middle is 390 eV in PBEsol, 450 eV in r²SCAN and 390 eV in RPBE. Each relaxed cell was searched for lower electronic states of that symmetry. A strained one starts from the unstrained structure and magnetic order, so another form may come lower under strain. Dipoles come from the stress less the perfect supercell's, averaged over the defect's own symmetry.", "known_error": "On about 4×4×4 k-points the main method (PBEsol, or RPBE in Fe, Co and Ni) missed 63 measured volumes of solutes and vacancies in elemental metals by just over 25% of their mean size on average, with every clear sign right, which narrowly fails a mark that was set beforehand. It was worst in iron and for both vacancies that were checked, whose contractions came out about twice the measured ones. No compound was checked. The series' departures from straight lines depend on the k-mesh, and are unsure.", "definitions": "Strain and stress are positive in tension. The conventional cell's a lies along x and its b in the plane of x and y, and tensors are listed as xx, yy, zz, yz, xz and xy. The elastic dipole is minus the formation energy's slope in the strain, with the atoms' chemical potentials fixed. The relaxation volume is that energy's slope in the pressure, where 1 Å³ is 6.24 meV/GPa. It's the crystal's change of volume at a fixed number of sites. An atom's listed neighbours are only its nearest, and may leave out bonds that are over about a tenth longer. Under biaxial strain the crystal is a film on the named plane with a free face, and under uniaxial stress a bar along the named direction with free sides, both by linear elasticity.", "notes": [], "host_crystal": {"space_group": "Pm-3m", "a_b_c_Å": {"PBEsol": [4.071, 4.071, 4.071], "r²SCAN": [4.086, 4.086, 4.086], "RPBE": [4.138, 4.138, 4.138]}, "volume_per_atom_Å3": {"PBEsol": 16.87, "r²SCAN": 17.06, "RPBE": 17.71}, "bulk_modulus_GPa": {"PBEsol": 92, "r²SCAN": 94, "RPBE": 83}, "elastic_constants_in_PBEsol_GPa": {"C11": 192, "C12": 42, "C44": 78}}, "structure_in_PBEsol": {"point_group_within_0.04_Å": "m-3m", "in_words": "One Li has 12 Al at 2.85 Å, and lies on a site of Sc, which in the perfect crystal has 12 neighbours at a mean 2.88 Å.", "nearest_atoms_Å": ["Li 0.00 0.00 0.00", "Al 0.00 2.01 2.01", "Al 2.01 0.00 2.01", "Al 2.01 2.01 0.00", "Al 0.00 -2.01 -2.01", "Al -2.01 -2.01 0.00", "Al 0.00 2.01 -2.01", "Al 2.01 0.00 -2.01", "Al -2.01 0.00 2.01", "Al -2.01 2.01 0.00", "Al -2.01 0.00 -2.01", "Al 0.00 -2.01 2.01", "Al 2.01 -2.01 0.00"]}, "Bader_charges_and_volumes_in_PBEsol": "Li +0.84 e and 3.5 Å³; the perfect host's Al -0.36 e and 18.4 Å³; the perfect host's Sc +1.09 e and 12.2 Å³", "elastic_dipole_eV": {"PBEsol": [-1.1, -1.1, -1.1, 0.0, 0.0, 0.0], "r²SCAN": [-1.5, -1.5, -1.5, 0.0, 0.0, 0.0], "RPBE": [-1.4, -1.4, -1.4, 0.0, 0.0, 0.0]}, "relaxation_volume_Å3": {"PBEsol": -2.0, "r²SCAN": -2.5, "RPBE": -2.6}, "slopes_of_the_formation_energy": {"meV_per_%_of_biaxial_strain": {"(0 0 1)": {"PBEsol": 18, "r²SCAN": 23, "RPBE": 21}}, "meV_per_%_of_strain_under_uniaxial_stress": {"[1 0 0]": {"PBEsol": 7, "r²SCAN": 10, "RPBE": 9}}}, "agreement_of_the_methods": "Each of the defect's volumes and slopes has 3 methods. Of the 3 that aren't close to zero, they agree on every sign, and their range is a median 24% of the largest size.", "series_in_PBEsol": {"hydrostatic_pressure": {"volume_change_%": [-1.5, 0.0, 1.5], "pressure_GPa": [1.42, 0.0, -1.33], "defect": {"change_in_formation_energy_meV": [-19, 0, 16], "mean_distance_from_Li_to_its_12_nearest_Al_Å": [2.834, 2.848, 2.862]}}, "biaxial_strain_on_(0 0 1)": {"strain_%": [-2.0, -1.0, 0.0, 1.0, 2.0], "stress_GPa": [-4.75, -2.26, 0.0, 2.05, 3.88], "volume_change_per_unit_strain": 1.56, "defect": {"change_in_formation_energy_meV": [-55, -22, 0, 14, 20], "mean_distance_from_Li_to_its_12_nearest_Al_Å": [2.815, 2.831, 2.848, 2.864, 2.88]}}, "uniaxial_stress_along_[1 0 0]": {"strain_%": [-1.0, 0.0, 1.0], "stress_GPa": [-1.79, 0.0, 1.74], "volume_change_per_unit_strain": 0.64, "defect": {"change_in_formation_energy_meV": [-9, 0, 5], "mean_distance_from_Li_to_its_12_nearest_Al_Å": [2.841, 2.848, 2.854]}}}, "run_times": ["PBEsol relaxation, in the DFT code (108 atoms): 18 s on 32 vCPUs (AMD EPYC).", "PBEsol relaxation and search for lower states of the perfect supercell, in the DFT code (108 atoms): 32 s on 32 vCPUs (AMD EPYC).", "PBEsol relaxation and search for lower states, in the DFT code (108 atoms): 258 s on 32 vCPUs (Intel Xeon).", "PBEsol relaxations and searches for lower states under strain of the perfect supercell, in the DFT code, 3 runs (108 atoms): 64 to 221 s each on 32 vCPUs (AMD EPYC).", "PBEsol relaxations and searches for lower states under strain, in the DFT code, 3 runs (108 atoms): 251 to 1,271 s each on 32 vCPUs (AMD EPYC 9755, Intel Xeon).", "r²SCAN relaxation and search for lower states of the perfect supercell, in the DFT code (108 atoms): 53 s on 32 vCPUs (AMD EPYC).", "r²SCAN relaxation and search for lower states, in the DFT code (108 atoms): 186 s on 32 vCPUs (Intel Xeon).", "RPBE relaxation and search for lower states of the perfect supercell, in the DFT code (108 atoms): 46 s on 32 vCPUs (AMD EPYC).", "RPBE relaxation and search for lower states, in the DFT code (108 atoms): 177 s on 32 vCPUs (Intel Xeon)."]}